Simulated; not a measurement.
{"formula": "InAlSe3", "space_group": "C2/m", "property": "spin–orbit splittings at the band edges", "method": {"name": "r²SCAN with spin–orbit coupling", "program": "dft", "known_error": "In our tests on 11 semiconductors with no atom heavier than tellurium, r²SCAN's split-off energies were typically 5% under the measured ones (in Carrier and Wei, arXiv:cond-mat/0403409), while its gaps are usually too narrow, and its spin splittings have had only one test against measurement (Sakano et al., arXiv:1205.3005)."}, "notes": ["The bands, and so the gap, were made self-consistent with spin–orbit coupling, with no atom moved.", "The crystal has an inversion, which with time reversal keeps every level twofold, so no band's spins are split.", "Coordinates of k are in the reciprocal axes of the conventional cell.", "The remaining notes are on the crystal's structure and ground state.", "The gap in r²SCAN+rVV10 is typically 20 to 30% too narrow, by our tests."], "structure": {"cell": {"a": 13.246, "b": 3.855, "c": 10.425, "beta": 94.45}, "sites": [["In", "4i", 0.155, 0, 0.3842], ["Al", "4i", 0.4202, 0, 0.2009], ["Se", "4i", 0.1427, 0, 0.9043], ["Se", "4i", 0.3576, 0, 0.4224], ["Se", "4i", 0.3964, 0, 0.7794]], "relaxed_in": "r²SCAN+rVV10", "starting_structure": "a calculated one from the Alexandria database"}, "values": {"r²SCAN_gap_without_the_coupling_eV": 1.24, "r²SCAN_gap_with_the_coupling_eV": 1.24, "valence_top_at": "near k = (0.07, 0.27, 0.15)", "conduction_bottom_at": "Γ", "valence_spin_splitting_meV": 0, "valence_spin_splitting_coefficient_α_eV_Å": 0, "conduction_spin_splitting_meV": 0, "conduction_spin_splitting_coefficient_α_eV_Å": 0}, "ground_state": {"method": "r²SCAN+rVV10", "program": "dft", "energy_above_hull_meV_per_atom": 88, "magnetic_order": "none"}, "notes_on_the_results": {"notes": ["Without the coupling, neither edge is a threefold level that lies clear of the other bands, so no split-off energy is given.", "The remaining notes are on the crystal's structure and ground state.", "The crystal lies 88 meV per atom above another structure of this formula, one from the Materials Project in space group P6_1."]}, "run_times": {"this_property": ["r²SCAN single point, 2 runs (10 atoms): 15 s (40 k-points) and 37 s (160 k-points) on 4 vCPUs (Intel Xeon).", "r²SCAN single point with band energies (10 atoms, 40 k-points, bands at 99 k-points): 11 s on 16 vCPUs (Intel Xeon).", "r²SCAN single point with band energies, 3 runs (10 atoms, 40 k-points): from 20 s to 30 s (both of those: bands at 15 k-points) on 4 vCPUs (Intel Xeon), summing to 74 s.", "r²SCAN+SOC single point with band energies (10 atoms, 40 k-points, with a search for the band edges over many further k-points): 21 s on 16 vCPUs (Intel Xeon).", "Together these used 17 vCPU-minutes."]}}